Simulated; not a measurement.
{"series": "The resistance of the (11-21)[1-100] symmetric tilt boundary in hcp conductors", "what_changes": "the conductor, and with it any crystal structure and the boundary's lowest form, such as which element lies on its plane", "about": "These values are gathered from the members' own records, and the series may have further members that aren't given here. A pair of members is compared in the methods that have both. The methods disagree on it if two put it in opposite orders, each by more than any stated margin, and it's otherwise too close to tell if one is within that margin. Signs are counted likewise. A percentage is null where the mean size is within the margin. Agreement between methods doesn't show that they're right.", "quantities": [{"quantity": "the specific resistance at 300 K, in fΩ m²", "methods_and_checks": [{"for": ["Co (hcp)"], "about": "The resistance leaves out the perfect crystals' ballistic one. In a magnet each spin's resistance is found alone, and the two are combined in parallel. This method missed its lab check. As a share of what measured polycrystals show for each boundary crossed, which is itself uncertain by up to twofold, the median resistance of clean coincidence boundaries was about 90% in Al, 20% in Cu and 20% in Ni. Against less certain measurements it was about 50% in Au and 80% in Mo. Aluminium's coherent twin resisted 9 times as much as in its one measurement, in each of two programs. Earlier studies by this method missed too, as real boundaries in bulk metals resisted more than the calculated ones."}, {"for": ["Hf (hcp)", "Os (hcp)", "Re (hcp)"], "about": "Landauer transmission from plane-wave DFT, in r²SCAN, PBEsol, LAK (the meta-GGA of Lebeda, Aschebrock and Kümmel) and PBEsol+SOC (with spin–orbit coupling), across one flat, ordered boundary that r²SCAN relaxed from potentials' proposals. The resistance leaves out the perfect crystals' ballistic one. This method missed its lab check. As a share of what measured polycrystals show for each boundary crossed, which is itself uncertain by up to twofold, the median resistance of clean coincidence boundaries was about 90% in Al, 20% in Cu and 20% in Ni. Against less certain measurements it was about 50% in Au and 80% in Mo. Aluminium's coherent twin resisted 9 times as much as in its one measurement, in each of two programs. Earlier studies by this method missed too, as real boundaries in bulk metals resisted more than the calculated ones."}, {"for": ["Ru (hcp)", "Ti (hcp)", "Zr (hcp)"], "about": "Landauer transmission from plane-wave DFT, in r²SCAN, PBEsol and LAK (the meta-GGA of Lebeda, Aschebrock and Kümmel), across one flat, ordered boundary that r²SCAN relaxed from potentials' proposals. The resistance leaves out the perfect crystals' ballistic one. This method missed its lab check. As a share of what measured polycrystals show for each boundary crossed, which is itself uncertain by up to twofold, the median resistance of clean coincidence boundaries was about 90% in Al, 20% in Cu and 20% in Ni. Against less certain measurements it was about 50% in Au and 80% in Mo. Aluminium's coherent twin resisted 9 times as much as in its one measurement, in each of two programs. Earlier studies by this method missed too, as real boundaries in bulk metals resisted more than the calculated ones."}], "members": [{"member": "Co (hcp)"}, {"member": "Hf (hcp)", "r²SCAN": 1.67, "PBEsol": 1.55, "LAK": 1.81, "PBEsol+SOC": 1.53}, {"member": "Os (hcp)", "r²SCAN": 0.559, "PBEsol": 0.552, "LAK": 0.587, "PBEsol+SOC": 0.586}, {"member": "Re (hcp)", "r²SCAN": 0.955, "PBEsol": 0.92, "LAK": 1.05, "PBEsol+SOC": 1.11}, {"member": "Ru (hcp)", "r²SCAN": 0.396, "PBEsol": 0.398, "LAK": 0.398}, {"member": "Ti (hcp)", "note": "Few or none of the search's random starts led straight to this form, so a lower one may well exist.", "r²SCAN": 2.25, "PBEsol": 1.94, "LAK": 2.55}, {"member": "Zr (hcp)", "r²SCAN": 1.86, "PBEsol": 1.89, "LAK": 1.89}]}]}